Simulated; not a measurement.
{"formula": "LaMg2AgAu4", "space_group": "R-3m", "property": "Bader charges", "method": {"name": "r²SCAN, with Bader's analysis of the density", "program": "our DFT code", "known_error": "In our tests on over 100 crystals, our DFT code's and VASP's mean charges of an element differed by 0.01 e in the median, and by about 0.3 e at most, in perchlorates, where our DFT code's match a calculation with all the electrons."}, "notes": ["Sites are numbered by element in the order of the structure's list, and are given only where an element's atoms differ by 0.05 e or more.", "A Bader charge is not an oxidation state: in a salt it's usually smaller, and in an alloy it also counts how the atoms share the space.", "Our own script averages the atoms' charges, and gives any maximum of the density on a bond between two like atoms of a non-metal or metalloid to those atoms.", "Electrons between the atoms, as in an electride, count as an atom's unless the density has a maximum there.", "The values leave out spin–orbit coupling."], "structure": {"cell": {"a": 4.602, "c": 27.262}, "sites": [["La", "3a", 0, 0, 0], ["Mg", "6c", 0, 0, 0.231], ["Ag", "3b", 0, 0, 0.5], ["Au", "6c", 0, 0, 0.1223], ["Au", "6c", 0, 0, 0.3977]], "relaxed_in": "r²SCAN", "starting_structure": "a calculated one from the Alexandria database"}, "values": {"mean_charges_e": {"La": 1.7, "Mg": 1.59, "Ag": -0.02, "Au": -1.22}, "charges_of_unlike_sites_e": {"Au1": -1.11, "Au2": -1.33}, "mean_basin_volumes_Å3": {"La": 22.5, "Mg": 6.2, "Ag": 17.6, "Au": 28.5}}, "ground_state": {"method": "r²SCAN", "program": "our DFT code", "energy_above_hull_meV_per_atom": 93, "magnetic_order": "none"}, "run_times": {"this_property": ["Our DFT code, r²SCAN single point with Bader charges (8 atoms, 578 k-points): 25 s on 4 vCPUs (AMD EPYC)."]}}